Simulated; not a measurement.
{"formula": "TlInTe2", "space_group": "I4/mcm", "property": "sound speeds, the Debye temperature, and rough estimates of the thermal conductivity", "method": {"name": "Christoffel's equation for sound, starting from the crystal as relaxed in r²SCAN+rVV10", "program": "dft", "run_in": "r²SCAN+rVV10", "by_quantity": ["Debye temperature, longitudinal speed of sound, transverse speed of sound: r²SCAN+rVV10, from the elastic constants"], "in_general": "The elastic constants, from strained cells in the ground state's own method, give the speeds and the Debye temperature. Cahill's model gives the conductivity of a glass, and Slack's formula a rough one for the crystal, with no scattering calculated and the anharmonicity guessed from Poisson's ratio. In our test on 51 measured crystals, with r²SCAN's elastic constants, Slack's was typically off by a factor of 2.6, either way. The ground state's own program gives the stresses. Our own scripts fit the elastic constants to them, and apply the published formulas."}, "values": {"longitudinal_sound_speed_of_a_polycrystal_in_km/s": 2.57, "shear_sound_speed_of_a_polycrystal_in_km/s": 1.47, "Debye_mean_of_the_sound_speeds_in_km/s": 1.63, "highest_sound_speed_in_any_direction_in_km/s": 3.0, "lowest_sound_speed_in_any_direction_in_km/s": 1.26, "acoustic_impedance_of_a_polycrystal_in_MRayl": 18.7, "Debye_temperature_from_the_elastic_constants_in_K": 151, "least_lattice_thermal_conductivity_at_300_K_by_Cahill's_model_in_W/(m_K)": 0.29, "lattice_thermal_conductivity_at_300_K_by_Slack's_formula_in_W/(m_K)": 1.8}, "structure": {"cell": {"a": 8.525, "c": 7.22}, "sites": [["Tl", "4a", 0, 0, 0.25], ["In", "4b", 0, 0.5, 0.25], ["Te", "8h", 0.1803, 0.6803, 0]], "relaxed_in": "r²SCAN+rVV10", "starting_structure": "a measured one from the Crystallography Open Database"}, "notes_on_the_results": {"notes": ["Sound, from the elastic constants by the DFT code's r²SCAN+rVV10: in a polycrystal 2.57 km/s lengthwise and 1.47 in shear, from a bulk modulus of 27.0 GPa, a shear modulus of 15.8 GPa and a density of 7.27 g/cm³. Its acoustic impedance is 18.7 MRayl.", "The three waves' speeds in km/s are 2.37, 1.51 and 1.45 along a; 3.00, 1.51 and 1.51 along c. Over all directions they range from 1.26 to 3.00.", "Debye temperature: 151 K, from a mean speed of 1.63 km/s, which is over the single crystal's directions and weights the slowest waves most.", "Cahill's model gives 0.29 W/(m K) at 300 K for the conductivity that its lattice would have as a glass, which is roughly the least that it could have.", "Slack's formula gives 1.8 W/(m K) at 300 K, for 8 atoms in the primitive cell and a Grüneisen parameter of 1.53, which is only guessed from Poisson's ratio, 0.26. No scattering of phonons was calculated."]}, "run_times": {"this_calculation": ["r²SCAN+rVV10 relaxation in a fixed cell for the elastic constants, 5 runs (8 atoms, 192 k-points): from 8 s (1 step) to 64 s (4 steps) on 16 vCPUs (AMD EPYC), summing to 3.3 min."]}}